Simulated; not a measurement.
{"formula": "NbPt2", "space_group": "Immm", "property": "phonon spectrum", "method": {"name": "harmonic phonons by finite displacements in r²SCAN", "program": "The DFT code for the forces and phonopy 4.13 for the interpolation, with our own scripts for the force constants and sums", "known_error": "In our tests on crystals that r²SCAN makes metals without moments, the entropy at 298 K was typically 2% from the measured one and at worst 13% too low (13 crystals), the highest optical frequency at Γ, without any longitudinal shift, typically 4% and at worst 14% (14), and the zone's boundary wasn't tested."}, "notes": ["The force constants are from frozen waves at 12 distinct wavevectors, on a superlattice that is at least 7 Å across.", "The electrons are smeared by 0.15 eV, which weakens any anomaly that comes from the Fermi surface.", "On a superlattice under 10 Å across the displacements may be off by 5% or more, since it has few of the long waves on which they rest.", "The sums over the modes are given whether or not the crystal survives to each temperature, and leave out anharmonicity, thermal expansion and the electrons' part.", "The k-points can move a metal's low modes far: in our tests a denser mesh raised one by half in one metal, and made a large imaginary one real in another.", "An instability that the Fermi surface causes between the calculated wavevectors could be missed, as could a weak one to a uniform strain.", "The Debye temperature is that of a Debye spectrum with the same mean frequency, and can lie far from the usual one, which rests on the sound waves.", "The dispersion's lines are in the reciprocal axes of the conventional cell, and run from Γ up to the wave that doubles the primitive cell. A point with * is interpolated, which is least sure for the lowest branches, and can make a real mode imaginary. On a superlattice under 10 Å across, a low mode with * can be off by half or more, as one was in our test of HfVGe.", "Wavevectors q are in the reciprocal axes of the conventional cell.", "The values leave out spin–orbit coupling."], "caution": "The crystal's structure or ground state is in some doubt; see the notes after the results.", "structure": {"cell": {"a": 2.808, "b": 3.969, "c": 8.519}, "sites": [["Nb", "2a", 0, 0, 0], ["Pt", "4i", 0, 0, 0.3356]], "relaxed_in": "r²SCAN", "starting_structure": "a measured one from the Crystallography Open Database"}, "values": {"has_imaginary_modes": false, "highest_frequency_cm-1": 269, "optical_frequencies_at_gamma_cm-1": [106, 139, 146, 164, 178, 194], "frequencies_at_zone_boundary_cm-1": {"q = (0, 0, 1)": [72, 82, 98, 117, 121, 134, 149, 196, 210], "q = (0, 1/2, 1/2)": [81, 87, 91, 94, 128, 138, 152, 200, 228], "q = (1/2, 1/2, 0)": [99, 102, 104, 149, 150, 158, 159, 182, 250], "q = (1/2, 0, 1/2)": [106, 111, 121, 130, 152, 158, 170, 179, 269]}, "dispersion_cm-1": {"(ζ, 0, 0)": {"ζ = 0": [0, 0, 0, 106, 139, 146, 164, 178, 194], "ζ = 1/4*": [60, 82, 107, 125, 135, 153, 171, 180, 186], "ζ = 1/2": [99, 112, 120, 132, 145, 164, 165, 180, 269], "ζ = 3/4*": [84, 99, 109, 125, 129, 141, 177, 188, 196], "ζ = 1": [72, 82, 98, 117, 121, 134, 149, 196, 210]}, "(0, ζ, 0)": {"ζ = 0": [0, 0, 0, 106, 139, 146, 164, 178, 194], "ζ = 1/4*": [56, 60, 90, 98, 123, 134, 152, 189, 212], "ζ = 1/2": [78, 81, 87, 110, 120, 128, 162, 196, 228], "ζ = 3/4*": [72, 79, 86, 112, 131, 132, 162, 203, 213], "ζ = 1": [72, 82, 98, 117, 121, 134, 149, 196, 210]}, "(0, 0, ζ)": {"ζ = 0": [0, 0, 0, 106, 139, 146, 164, 178, 194], "ζ = 1/4*": [21, 31, 48, 104, 138, 145, 162, 187, 194], "ζ = 1/2": [41, 59, 87, 99, 136, 139, 155, 195, 203], "ζ = 3/4*": [60, 84, 90, 110, 130, 134, 150, 196, 210], "ζ = 1": [72, 82, 98, 117, 121, 134, 149, 196, 210]}}, "density_of_states": {"bin_width_cm-1": 20, "percent_of_modes": [0, 0, 2, 6, 15, 16, 16, 14, 9, 13, 5, 2, 2, 1]}, "mean_frequency_cm-1": 138, "mean_frequency_by_element_cm-1": {"Nb": 178, "Pt": 119}, "debye_temperature_of_the_mean_frequency_K": 265, "widest_gap_cm-1": 0, "zero_point_energy_meV_per_atom": 25.7, "vibrational_free_energy_meV_per_atom": {"50 K": 25, "100 K": 21, "200 K": -1, "298 K": -34, "600 K": -180, "1000 K": -432}, "vibrational_entropy_J_per_K_mol_atoms": {"50 K": 3.8, "100 K": 13.2, "200 K": 27.6, "298 K": 37.0, "600 K": 54.1, "1000 K": 66.7}, "isochoric_heat_capacity_J_per_K_mol_atoms": {"50 K": 8.8, "100 K": 18.0, "200 K": 22.8, "298 K": 24.0, "600 K": 24.7, "1000 K": 24.9}, "isochoric_specific_heat_at_298_K_J_per_g_K": 0.149, "mean_on_site_force_constant_N_per_m": {"Nb": 182, "Pt": 175}, "rms_displacement_along_one_axis_at_298_K_Å": {"Nb": 0.06, "Pt": 0.061}, "rms_displacement_along_one_axis_at_0_K_Å": {"Nb": 0.033, "Pt": 0.028}, "rms_displacement_by_axis_at_298_K_Å": {"Nb": {"a": 0.065, "b": 0.055, "c": 0.06}, "Pt": {"a": 0.064, "b": 0.06, "c": 0.058}}}, "ground_state": {"method": "r²SCAN", "program": "dft", "energy_above_hull_meV_per_atom": 0, "magnetic_order": "none"}, "notes_on_the_results": {"notes": ["The zone's boundary is listed only where a wave doubles the cell. The softest mode there has 100% of its kinetic energy on Pt, and moves the atoms mostly along a. Pt moves furthest.", "The spectrum has no gap wider than 6 cm⁻¹.", "The remaining notes are on the crystal's structure and ground state.", "Learned potentials relaxed some other structures of this formula and put them higher, and DFT didn't calculate them, so one may still be lower."]}, "run_times": {"this_property": ["r²SCAN single point (3 atoms, 3,072 k-points): 6 s on 4 vCPUs (AMD EPYC).", "r²SCAN single point, 38 runs: from 12 s (3 atoms, 3,072 k-points) to 2.0 min (12 atoms, 768 k-points) on 16 vCPUs, summing to 30 min.", "phonopy, phonon spectrum and thermal properties from given force constants (3 atoms): 2 s on 4 vCPUs (Intel Xeon).", "phonopy, phonon density of states from given force constants (3 atoms): 1 s on 4 vCPUs (Intel Xeon).", "phonopy, phonon dispersion from given force constants (3 atoms): 1 s on 4 vCPUs (Intel Xeon).", "Together these used 8.1 vCPU-hours."]}}